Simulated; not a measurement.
{"formula": "Sr5Ga2", "space_group": "Ibam", "property": "electric field gradients and quadrupole couplings", "method": {"name": "r²SCAN", "program": "dft", "known_error": "In our tests on 74 crystals, 83 quadrupole couplings of various elements lay typically 10% from the measured ones, and within 25% four times in five, though small ones can be far off."}, "notes": ["The gradients are for atoms at rest. Vzz is the tensor's principal value of largest size. A coupling is the size of eQVzz/h, for the isotope's tabulated quadrupole moment Q (Stone, IAEA, INDC(NDS)-0833, 2021). A site's number counts its element's sites in the structure's order."], "caution": "Some of these results are doubtful; see the notes after them.", "values": {"sites": {"Sr1": {"Vzz_1e21_V_per_m2": -1.52, "asymmetry": 0.87, "isotope": "87Sr", "quadrupole_coupling_size_MHz": 11.2, "highest_NQR_line_MHz": 1.75}, "Sr2": {"Vzz_1e21_V_per_m2": -1.9, "asymmetry": 0.69, "isotope": "87Sr", "quadrupole_coupling_size_MHz": 14.0, "highest_NQR_line_MHz": 2.24}, "Sr3": {"Vzz_1e21_V_per_m2": 4.06, "asymmetry": 0.33, "isotope": "87Sr", "quadrupole_coupling_size_MHz": 29.9, "highest_NQR_line_MHz": 4.94}, "Ga": {"Vzz_1e21_V_per_m2": 0.22, "asymmetry": 1.0, "isotope": "69Ga", "quadrupole_coupling_size_MHz": 0.913, "highest_NQR_line_MHz": 0.527}}}, "structure": {"cell": {"a": 8.053, "b": 16.908, "c": 7.634}, "sites": [["Sr", "4a", 0, 0, 0.25], ["Sr", "8g", 0, 0.2286, 0.25], ["Sr", "8j", 0.138, 0.4169, 0], ["Ga", "8j", 0.246, 0.1203, 0]], "relaxed_in": "r²SCAN", "starting_structure": "a guess, made by putting other elements into another crystal's structure, and relaxing or resizing it with learned potentials"}, "ground_state": {"method": "r²SCAN", "program": "dft", "energy_above_hull_meV_per_atom": 40, "magnetic_order": "none"}, "notes_on_the_results": {"notes": ["At Ga, a coarser mesh of k-points changes the gradient by 14%.", "By Löwdin's projections, Ga's p orbital along the axis of Vzz holds 0.88 electrons, and the two across it 0.89 each on average. These counts move charge from anions to cations, so they compare only between sites with like neighbours, and to about 0.03 electron. In our tests an imbalance of under 0.2 electron followed the gradient poorly.", "At Sr1, Sr2 and Sr3, a coarser mesh of k-points may change the gradient by up to a quarter, or by 0.04 × 10²¹ V/m² where it is small.", "Where the asymmetry is near 1, Vzz's sign and axis say little.", "The remaining notes are on the crystal's structure and ground state.", "Another structure of this formula, one from Alexandria in space group C2/c, lies 28 meV per atom below the crystal.", "The ground state's bands, in r²SCAN, touch or overlap only slightly, and that functional can close a real gap."]}, "run_times": {"this_property": ["r²SCAN single point with electric field gradients, 2 runs (14 atoms): 19 s (200 k-points) and 36 s (392 k-points) on 16 vCPUs (Intel Xeon).", "r²SCAN single point (14 atoms, 200 k-points): 30 s on 16 vCPUs (Intel Xeon).", "Together these used 23 vCPU-minutes."]}}